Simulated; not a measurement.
{"formula": "SiC", "crystal": "3C-SiC", "space_group": "F-43m", "property": "how much a point defect lowers the lattice thermal conductivity", "of": {"defect": "N on C's site", "site": "4c (0.25, 0.25, 0.25)", "charge": 1, "unpaired_electrons": 0, "guest's_distance_from_that_site_in_r²SCAN_Å": 0.0, "masses_amu": {"N": 14.0, "C": 12.0}, "1e20_per_cm3_as_percent_of_the_atoms": 0.1}, "series": ["Defects on C's site in 3C-SiC, at a charge of +1, as scatterers of heat", "N on C's site in 3C-SiC, at each charge, as a scatterer of heat", "N on C's site in different crystals, at a charge of +1, as a scatterer of heat"], "method": {"programs": "VASP 6.6.1 for the forces, phono3py 4.13 for three-phonon scattering and the Boltzmann equation, FourPhonon 1.3 for four-phonon scattering, and our own scripts for the sum over the three lowest branches, isotope scattering (by Tamura's formula), relaxations, force constants and T-matrix", "steps": ["The defect's spin and starting structure were taken from a separate search of ours in VASP, among several structures. By that search's energies in r²SCAN, set against HSE06's band edges, this is its stable charge for Fermi levels from 0 to 2.19 eV above the valence-band top, in a gap of 2.23 eV.", "It was relaxed in r²SCAN in supercells of 64 and 216 sites, and from r²SCAN's structure in HSE06 and in PBEsol in 64, each at that method's own lattice constants, in a uniform background charge. Since one k-point can distort a defect in the small supercell, r²SCAN relaxed it there with 4 symmetric ones, and the force that one alone then leaves was taken out of the other two methods' relaxations. Its distances and stretching constants are given for the large supercell in r²SCAN, and for the small one in the other two.", "In each of those, force constants were calculated for the guest and its first neighbours, and for any far-moved or spin-bearing atoms and their neighbours, by moves of ±0.02 Å, with symmetry used for equivalent atoms. In r²SCAN's small supercell that was done for the nearest 17 atoms, out to about the second neighbours, and every method takes the outer ones' part from there. HSE06 and PBEsol take the change from the small supercell to the large one from r²SCAN. Further out, to about 8 Å, the change in the force constants comes from the defect's strain and the pure crystal's third-order constants.", "Each phonon's rate of scattering is the T-matrix's, which holds to all orders for one defect in an endless crystal (after Mingo and others, 2010). It's averaged over the defect's orientations, multiplied by the concentration, and added to the phonon's other rates. A rate that is given for a frequency is a weighted mean over the phonons within about 12% of it, each scaled to it as the fourth power (or within about 20% and as the square, for the pure crystal's). So near a sharp resonance it can be far from the rate at that very frequency. Mass and bonds interfere, so their separate parts don't add up to the whole. A resonance here is a frequency at which one scattering channel's phase shift rises through an odd multiple of π/2, where that channel scatters as strongly as it can. It may be sharp or very broad, and is counted only if the shift goes on by at least 0.1π before it falls back. The shifts are found with the crystal's spectrum smoothed over about 0.2% of its highest frequency, so a resonance that needs a sharper feature of that spectrum, such as a flat band's edge, isn't counted. In 200 tests on coarser grids of frequencies and wavevectors, 96% gave the same result within 3%. In the others the lowest resonance moved by up to 60%, or was found on only one grid.", "The pure crystal was relaxed in each method, at 0 K and with no thermal expansion. HSE06's was relaxed in r²SCAN with the hybrid's change in the forces and stress added, as found in a supercell of 64 atoms.", "Its harmonic force constants come from moving each atom by ±0.02 Å, in r²SCAN in a supercell of 216 atoms. HSE06's and PBEsol's are those, plus the method's own difference from r²SCAN in 64 atoms. Each supercell has one k-point, away from Γ, and a cutoff of 420 eV. The dipoles' long-range part has VASP's Born charges in PBEsol, and the electronic permittivity in r²SCAN from our DFT code. It's multiplied by 1.02 in HSE06 and 0.92 in PBEsol, as fitted to their distant force constants.", "Its third- and fourth-order constants were fitted to the forces in small, randomly shaken supercells, in r²SCAN and in PBEsol. HSE06 has no fit of its own. It takes r²SCAN's, with the third order multiplied by 1.02, the ratio of the two methods' cubic forces in one shaken supercell.", "The conductivity is the lattice's alone, with three-phonon, four-phonon and natural isotope scattering, and is a mean over directions unless one is named. Relaxation times were summed over a mesh of 29,791 wavevectors, except in the three lowest branches, which our own script summed over 6,000 distinct ones that crowd towards Γ. There the three- and four-phonon rates are interpolated, with the three-phonon ones near Γ calculated on meshes two and four times as fine. For longer waves than were calculated, both are taken to fall as the square of the frequency. What the full solution of the Boltzmann equation adds to the relaxation times' result was taken from a mesh of 9,261 wavevectors, and the tunnelling between branches was added."], "known_error": "This method missed our pass mark against measurements at 300 K. For 11 impurities that give few free carriers, r²SCAN's added thermal resistivity is typically off by a factor of 1.6, either way, where the mark was 1.5. The worst three are off by 2.5 to 3, and the conductivity itself typically by 22%. Of 21 pairs of their samples that differ clearly, 15 are in the right order. A twelfth impurity gave no result. It's much worse for dopants that give free carriers. For five in Si, 3C-SiC and GaN, the measured added resistivity is typically four times r²SCAN's, and can be far more, probably because the carriers' own scattering is left out. So these values aren't those of a crystal with that many free carriers. The change in the force constants is cut off beyond the nearest atoms, in every method alike. Against r²SCAN's own forces for a frozen sound wave, on ten dopants, that put the bonds' part of the scattering off by about 10% in the middle of the acoustic band, and by a typical factor of 1.5 (2.7 at worst) at the lowest frequencies tested, either way. Against published calculations of 12 defects, r²SCAN's added resistivity is within 40% for nine. For three shallow dopants it's about two to four times smaller than theirs, which we haven't explained."}, "results": {"r²SCAN": {"mean_conductivity_at_300_K_without_free_carriers_W_per_m_K": {"pure": 477, "1e17 per cm³": 477, "1e18 per cm³": 477, "1e19 per cm³": 475, "1e20 per cm³": 456, "1e21 per cm³": 363}, "defects_per_cm3_that_lower_it_by": {"a tenth": 2.7e+20, "half": "over 1e21"}, "with_1e20_defects_per_cm3": {"fall_at_300_K_percent": 4.3, "added_thermal_resistivity_at_300_K_m_K_per_kW": 0.095, "conductivity_at_300_K_with_part_of_the_scattering_W_per_m_K": {"the change of mass alone": 476, "the change of the bonds alone": 456}, "other_conductivities_W_per_m_K": {"at 200 K": {"pure": 921, "with_defects": 864}, "at 400 K": {"pure": 317, "with_defects": 307}, "at 600 K": {"pure": 190, "with_defects": 186}, "with boundaries that limit free paths to 20 nm, at 300 K": {"pure": 37.9, "with_defects": 37.1}, "with boundaries that limit free paths to 100 nm, at 300 K": {"pure": 115, "with_defects": 110}, "with boundaries that limit free paths to 1000 nm, at 300 K": {"pure": 282, "with_defects": 267}}, "below_which_half_of_the_heat_is_carried_by_relaxation_times_at_300_K": {"frequency_THz": {"pure": 5.7}, "free_path_nm": {"pure": 470}}, "mean_scattering_rates_of_phonons_at_300_K_per_ns": {"2 THz": {"by_the_defects": 0.0016, "by_their_mass_alone": 0.00033, "by_their_bonds_alone": 0.0015, "in_the_pure_crystal": 1.9}, "3 THz": {"by_the_defects": 0.0092, "by_their_mass_alone": 0.0017, "by_their_bonds_alone": 0.0091, "in_the_pure_crystal": 9.2}, "4 THz": {"by_the_defects": 0.034, "by_their_mass_alone": 0.0058, "by_their_bonds_alone": 0.037, "in_the_pure_crystal": 8.1}, "6 THz": {"by_the_defects": 0.28, "by_their_mass_alone": 0.034, "by_their_bonds_alone": 0.31, "in_the_pure_crystal": 25}, "8 THz": {"by_the_defects": 1.6, "by_their_mass_alone": 0.16, "by_their_bonds_alone": 1.7, "in_the_pure_crystal": 28}, "12 THz": {"by_the_defects": 11, "by_their_mass_alone": 0.22, "by_their_bonds_alone": 11, "in_the_pure_crystal": 100}}}, "lowest_resonance": "none up to 13 THz, below which over 90% of the pure crystal's heat is carried", "the_guest's_neighbours": [{"to": "4 Si", "distance_Å": 1.91, "stretching_constant_eV_per_Å2": 3.8}], "C's_neighbours_in_the_pure_crystal": [{"to": "4 Si", "distance_Å": 1.89, "stretching_constant_eV_per_Å2": 10.0}], "principal_stiffnesses_against_moving_that_atom_alone_eV_per_Å2": {"N": [18.5, 18.5, 18.5], "C in the pure crystal": [25.4, 25.4, 25.4]}}, "HSE06": {"mean_conductivity_at_300_K_without_free_carriers_W_per_m_K": {"pure": 517, "1e17 per cm³": 517, "1e18 per cm³": 517, "1e19 per cm³": 515, "1e20 per cm³": 496, "1e21 per cm³": 396}, "defects_per_cm3_that_lower_it_by": {"a tenth": 2.8e+20, "half": "over 1e21"}, "with_1e20_defects_per_cm3": {"fall_at_300_K_percent": 4.1, "added_thermal_resistivity_at_300_K_m_K_per_kW": 0.084, "conductivity_at_300_K_with_part_of_the_scattering_W_per_m_K": {"the change of mass alone": 515, "the change of the bonds alone": 495}, "other_conductivities_W_per_m_K": {"at 200 K": {"pure": 986, "with_defects": 928}, "at 400 K": {"pure": 344, "with_defects": 334}, "at 600 K": {"pure": 207, "with_defects": 202}, "with boundaries that limit free paths to 20 nm, at 300 K": {"pure": 39.1, "with_defects": 38.4}, "with boundaries that limit free paths to 100 nm, at 300 K": {"pure": 121, "with_defects": 116}, "with boundaries that limit free paths to 1000 nm, at 300 K": {"pure": 305, "with_defects": 289}}, "below_which_half_of_the_heat_is_carried_by_relaxation_times_at_300_K": {"frequency_THz": {"pure": 5.8}, "free_path_nm": {"pure": 510}}, "mean_scattering_rates_of_phonons_at_300_K_per_ns": {"2 THz": {"by_the_defects": 0.0013, "by_their_mass_alone": 0.00033, "by_their_bonds_alone": 0.0012, "in_the_pure_crystal": 1.9}, "3 THz": {"by_the_defects": 0.0075, "by_their_mass_alone": 0.0017, "by_their_bonds_alone": 0.0075, "in_the_pure_crystal": 8.5}, "4 THz": {"by_the_defects": 0.029, "by_their_mass_alone": 0.0058, "by_their_bonds_alone": 0.032, "in_the_pure_crystal": 7.4}, "6 THz": {"by_the_defects": 0.24, "by_their_mass_alone": 0.035, "by_their_bonds_alone": 0.28, "in_the_pure_crystal": 22}, "8 THz": {"by_the_defects": 1.4, "by_their_mass_alone": 0.16, "by_their_bonds_alone": 1.5, "in_the_pure_crystal": 28}, "12 THz": {"by_the_defects": 9.8, "by_their_mass_alone": 0.23, "by_their_bonds_alone": 9.8, "in_the_pure_crystal": 91}}}, "lowest_resonance": "none up to 13 THz, below which over 90% of the pure crystal's heat is carried", "the_guest's_neighbours": [{"to": "4 Si", "distance_Å": 1.9, "stretching_constant_eV_per_Å2": 4.4}], "C's_neighbours_in_the_pure_crystal": [{"to": "4 Si", "distance_Å": 1.88, "stretching_constant_eV_per_Å2": 10.5}], "principal_stiffnesses_against_moving_that_atom_alone_eV_per_Å2": {"N": [19.4, 19.4, 19.4], "C in the pure crystal": [26.1, 26.1, 26.1]}}, "PBEsol": {"mean_conductivity_at_300_K_without_free_carriers_W_per_m_K": {"pure": 463, "1e17 per cm³": 463, "1e18 per cm³": 463, "1e19 per cm³": 461, "1e20 per cm³": 445, "1e21 per cm³": 359}, "defects_per_cm3_that_lower_it_by": {"a tenth": 3.1e+20, "half": "over 1e21"}, "with_1e20_defects_per_cm3": {"fall_at_300_K_percent": 3.8, "added_thermal_resistivity_at_300_K_m_K_per_kW": 0.086, "conductivity_at_300_K_with_part_of_the_scattering_W_per_m_K": {"the change of mass alone": 461, "the change of the bonds alone": 445}, "other_conductivities_W_per_m_K": {"at 200 K": {"pure": 892, "with_defects": 843}, "at 400 K": {"pure": 306, "with_defects": 298}, "at 600 K": {"pure": 182, "with_defects": 179}, "with boundaries that limit free paths to 20 nm, at 300 K": {"pure": 37.5, "with_defects": 36.8}, "with boundaries that limit free paths to 100 nm, at 300 K": {"pure": 113, "with_defects": 109}, "with boundaries that limit free paths to 1000 nm, at 300 K": {"pure": 279, "with_defects": 266}}, "below_which_half_of_the_heat_is_carried_by_relaxation_times_at_300_K": {"frequency_THz": {"pure": 5.5}, "free_path_nm": {"pure": 510}}, "mean_scattering_rates_of_phonons_at_300_K_per_ns": {"2 THz": {"by_the_defects": 0.0017, "by_their_mass_alone": 0.00038, "by_their_bonds_alone": 0.0015, "in_the_pure_crystal": 2.6}, "3 THz": {"by_the_defects": 0.0095, "by_their_mass_alone": 0.002, "by_their_bonds_alone": 0.0097, "in_the_pure_crystal": 8.7}, "4 THz": {"by_the_defects": 0.036, "by_their_mass_alone": 0.0068, "by_their_bonds_alone": 0.041, "in_the_pure_crystal": 7.2}, "6 THz": {"by_the_defects": 0.31, "by_their_mass_alone": 0.043, "by_their_bonds_alone": 0.36, "in_the_pure_crystal": 25}, "8 THz": {"by_the_defects": 1.8, "by_their_mass_alone": 0.2, "by_their_bonds_alone": 1.9, "in_the_pure_crystal": 32}, "12 THz": {"by_the_defects": 7.4, "by_their_mass_alone": 0.18, "by_their_bonds_alone": 7.3, "in_the_pure_crystal": 100}}}, "lowest_resonance": "none up to 13 THz, below which over 90% of the pure crystal's heat is carried", "the_guest's_neighbours": [{"to": "4 Si", "distance_Å": 1.91, "stretching_constant_eV_per_Å2": 4.3}], "C's_neighbours_in_the_pure_crystal": [{"to": "4 Si", "distance_Å": 1.89, "stretching_constant_eV_per_Å2": 10.1}], "principal_stiffnesses_against_moving_that_atom_alone_eV_per_Å2": {"N": [17.7, 17.7, 17.7], "C in the pure crystal": [24.3, 24.3, 24.3]}}}, "agreement": "At 300 K, 1e20 of these defects per cm³ lower the mean conductivity by 4.3% in r²SCAN, 4.1% in HSE06 and 3.8% in PBEsol. So the methods agree closely on the added resistivity, whose largest value is 1.13 times the smallest. Beside that of the C that it replaces, the guest's mean stiffness is 27% lower in r²SCAN, 26% lower in HSE06 and 27% lower in PBEsol. In every method the change of the bonds alone scatters more than that of mass. None of them has a resonance in the range that was searched.", "structure": {"host": {"cell_in_Å": {"r²SCAN": {"a": 4.354}, "HSE06": {"a": 4.344}, "PBEsol": {"a": 4.358}}, "sites_in_r²SCAN": [["Si", "4a", 0.0, 0.0, 0.0], ["C", "4c", 0.25, 0.25, 0.25]], "starting_structure": "a measured one from the Crystallography Open Database"}, "the_guest's_place_in_r²SCAN_as_fractions_of_the_cell": [0.25, 0.25, 0.25], "nearby_atoms_in_r²SCAN_in_Å_from_the_guest_with_x_along_a_and_y_in_the_plane_of_a_and_b": [["N", 0.0, 0.0, 0.0], ["Si", -1.1, -1.1, -1.1], ["Si", 1.1, 1.1, -1.1], ["Si", 1.1, -1.1, 1.1], ["Si", -1.1, 1.1, 1.1], ["C", 2.16, 2.16, 0.0], ["C", -2.16, -2.16, 0.0], ["C", -2.16, 0.0, -2.16], ["C", 0.0, 2.16, -2.16], ["C", 2.16, 0.0, 2.16], ["C", 0.0, -2.16, 2.16], ["C", 2.16, -2.16, 0.0], ["C", 0.0, -2.16, -2.16], ["C", 2.16, 0.0, -2.16], ["C", -2.16, 2.16, 0.0], ["C", -2.16, 0.0, 2.16], ["C", 0.0, 2.16, 2.16]]}, "notes": {"on all the methods": ["These values are for this defect alone, spread at random, with no clusters or precipitates. The higher concentrations may be far more than the crystal can dissolve.", "A charged defect comes with free carriers or with other defects that balance its charge, and their own scattering is left out, as is any heat that carriers conduct. For a shallow dopant, the free carriers can scatter more than the dopant does.", "The charge's pull on the ions is included only within the supercell. In 16 tests in r²SCAN, carrying it on to 11 Å by Coulomb's law typically raised the added resistivity by about 10% (from −4 to +21%), so it's probably a little low here, unless other charges screen that pull. The rates at the lowest frequencies typically rose by half, and at most nearly threefold, while some others fell. In 56 more tests it moved the lowest resonance by over 10% in about a tenth, and at most by a factor of two.", "Spin–orbit coupling is left out.", "In r²SCAN, the added resistivity at 1e20 per cm³ changes by 2.9% without the finest mesh of wavevectors, by relaxation times, and by 16% if the second neighbours' own force constants come from the strain alone. So the change in the bonds reaches far, and some of it probably lies beyond the atoms that were moved.", "The pure crystal's own force constants and scattering rates were calculated once beforehand, in 93 core-hours, which the runs below leave out.", "VASP prints its BRMIX warning once in a charged cell's first, rough run, since that starts from neutral atoms' density. That one is harmless."]}, "run_times": ["r²SCAN relaxation in VASP, 2 runs (64 to 216 atoms): 291 to 1,037 s each on 32 vCPUs (AMD EPYC).", "r²SCAN relaxation in VASP (64 atoms): 70 s on 16 vCPUs (AMD EPYC).", "r²SCAN force constants in VASP (64 atoms): 399 s on 16 vCPUs (AMD EPYC).", "the change in the force constants, and the supercell's stability, 4 runs: 1 to 2 s each on 4 vCPUs (AMD EPYC).", "r²SCAN force constants in VASP, 2 runs (216 atoms): 1,104 to 1,694 s each on 32 vCPUs (AMD EPYC).", "the T-matrix, and the Boltzmann equation in phono3py, 3 runs: 367 to 502 s each on 16 vCPUs (AMD EPYC).", "the scattering's phase shifts, for any resonances, 3 runs: 120 to 126 s each on 16 vCPUs (AMD EPYC).", "HSE06 relaxation in VASP (64 atoms): 167 s on 16 vCPUs (AMD EPYC).", "HSE06 force constants in VASP (64 atoms): 522 s on 16 vCPUs (Intel Xeon).", "PBEsol relaxation in VASP (64 atoms): 44 s on 16 vCPUs (AMD EPYC).", "PBEsol force constants in VASP (64 atoms): 174 s on 16 vCPUs (AMD EPYC)."]}